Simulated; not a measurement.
{"formula": "Fe6Al2B", "space_group": "P-62m", "property": "surface energy and work function", "of": {"face": "(1 1 -2 0)", "terminations": ["Fe, with 2 Fe at 0.38 Å beneath it as cut", "2 Fe, with Al2B at 0.77 Å beneath it as cut"]}, "method": {"name": "r²SCAN on a slab", "program": "dft", "known_error": "In our r²SCAN tests on four faces of Fe and Ni, work functions were 0.25 to 1.0 eV too low, and Fe's mean surface energy matched measurement; other magnets' are untested."}, "notes": ["The slab was started in the crystal's magnetic order, and no other was tried at the face.", "The surface stress is rough: in our test on one face of a metal, it went from 0.8 to 1.9 N/m with the mesh and the thickness.", "The moments are sizes, for each element's outermost atoms, however deep those lie. Each is within a sphere whose radius is about 0.4 of its atom's shortest bond, so a change in that bond at the face changes the value by that alone.", "The cut breaks 31.0 Fe–Fe (2.51 to 2.95 Å), 24.8 Fe–Al (2.50 to 2.52 Å) and 3.1 Fe–B (2.33 Å) bonds per nm², for the two new faces together.", "The slab's two sides differ, so its energy and stress are their means, and any pair of numbers is in the order of the terminations.", "The slab is bare and stoichiometric. A learned potential (PET-OMat) chose its cut and starting positions, from which r²SCAN relaxed it, with its middle held. A reconstruction may have been missed, and no other thickness was tried.", "The remaining notes are on the crystal's structure and ground state.", "r²SCAN puts the magnetic metals Cr, Fe and Co too low in energy beside many of their compounds, so one that has been made can seem unstable, most of all where that element is among its competing phases.", "r²SCAN can give a metal moments that are too large, or that the real one lacks, and can choose the wrong order."], "values": {"mean_surface_energy_J_per_m2": 2.16, "work_function_eV": [4.58, 3.93], "mean_tensile_surface_stress_averaged_over_directions_N_per_m": 0.6, "outer_atoms_move_out_from_slab_middle_A": [{"Fe": 0.03}, {"Fe": -0.09}], "moment_within_spheres_of_topmost_atoms_μB": [{"Fe": 2.75}, {"Fe": 2.66}], "their_moment_within_spheres_in_the_crystal_μB": [{"Fe": 2.44}, {"Fe": 2.44}]}, "structure": {"cell": {"a": 6.435, "c": 2.892}, "sites": [["Fe", "3f", 0.2391, 0, 0], ["Fe", "3g", 0.6386, 0, 0.5], ["Al", "2c", "1/3", "2/3", 0], ["B", "1b", 0, 0, 0.5]], "relaxed_in": "r²SCAN", "starting_structure": "a calculated one from the Alexandria database", "slab": {"atoms": 36, "thickness_A": 12.9, "surface_cell": {"a": 2.89, "b": 11.15, "gamma": 90.0}}}, "ground_state": {"method": "r²SCAN", "program": "dft", "energy_above_hull_meV_per_atom": 64, "magnetic_order": "ferromagnetic"}, "notes_on_the_results": {"notes": ["Another cut of this face gives 2.21 J/m², as the mean of its two sides."]}, "run_times": {"this_property": ["The learned potential PET-OMat, first guess at the structure, which DFT may not use (9 atoms): 9 s on 4 vCPUs (Intel Xeon).", "The learned potential PET-OMat, screening and relaxations of candidate slabs, 3 runs (at most 96 atoms): from 31 s (1 face) to 4.5 min (9 faces) on 16 vCPUs, summing to 6.5 min.", "r²SCAN relaxation in a fixed cell (18 atoms, 78 k-points, spin-polarised, cell with vacuum, 5 steps): 1.7 min on 4 vCPUs (AMD EPYC 9R45).", "r²SCAN single point, 3 runs (spin-polarised): from 2.0 min (9 atoms, 1,995 k-points) to 4.6 min (18 atoms, 171 k-points, cell with vacuum) on 4 vCPUs, summing to 9.4 min.", "r²SCAN relaxation in a fixed cell, 3 runs (36 atoms, spin-polarised, cell with vacuum): from 33 s (36 k-points, 5 steps) to 1.9 min (52 k-points, 6 steps) on 16 vCPUs (AMD EPYC), summing to 4.2 min.", "r²SCAN single point, 4 runs (spin-polarised): from 16 s (9 atoms, 1,863 k-points) to 85 s (36 atoms, 95 k-points, cell with vacuum) on 16 vCPUs (AMD EPYC), summing to 3.9 min.", "Together these used 4.6 vCPU-hours.", "These runs were for 4 cuts of its faces together."]}}